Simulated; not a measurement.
{"formula": "DyNiBi", "space_group": "F-43m", "property": "Seebeck coefficient against doping and temperature", "of": {"carriers": "holes"}, "method": {"name": "Boltzmann equation at a constant relaxation time, on HSE06's bands without spin–orbit coupling, as our own script fitted them to its levels and r²SCAN's", "program": "Our DFT code and BoltzTraP2 26.3.1", "known_error": "In our tests on 16 doped crystals with gaps under 1 eV in r²SCAN, it missed 66 measured coefficients by 20 μV/K in the median, and nine in ten by under 70. Those tests were with spin–orbit coupling."}, "notes": ["BoltzTraP2 interpolated the bands from 172 k-points that symmetry leaves distinct, and misses further points near the edges by about 2 meV.", "The undoped values hang on the gap, and the coefficient above all on the assumption that electrons and holes have the same relaxation time. At 300 K they hold only for a perfect crystal, since a real one's defects can outnumber so few carriers.", "Each mass is that of one parabolic band with as many holes and the same conductivity or Seebeck coefficient. Those are of the holes alone, and count the undoped crystal's own among them.", "While one sign of carrier conducts, the coefficient depends on how the relaxation time changes with energy, and not on its length. The second set of values has scattering in proportion to the density of states, which in doped crystals missed measurements by more, nearly always falling short, and sometimes had the wrong sign.", "The highest power factor is sought among the dopings of 10¹⁷ to 10²¹ per cm³ that give the coefficient the carriers' own sign, and leave the Fermi level within 0.5 eV of the gap.", "Doping only moves the Fermi level in the static crystal's bands, which is crude at 10²¹ per cm³. Phonon drag and polarons are left out, and whether the crystal can be so doped or so heated isn't calculated.", "The remaining notes are on the crystal's structure and ground state.", "Dy is calculated as trivalent, with its 4f electrons held in the core, so their moment and levels are left out. Its PAW file is pslibrary's, regenerated with an added f projector that was set by agreement with VASP.", "Without spin–orbit coupling, the gap in r²SCAN of a compound of Pb, Bi or Po can be far wider than the real one, as it is in PbTe and Bi₂Te₃.", "The ground state's values with spin–orbit coupling are our DFT code's without it, plus the changes that VASP finds in r²SCAN, since our DFT code can't add it with our PAW files that hold 4f electrons in the core."], "caution": "Some of these results are doubtful; see the notes after them.", "structure": {"cell": {"a": 6.428}, "sites": [["Dy", "4a", 0, 0, 0], ["Ni", "4c", 0.25, 0.25, 0.25], ["Bi", "4b", 0.5, 0.5, 0.5]], "relaxed_in": "r²SCAN", "starting_structure": "a calculated one from the Materials Project"}, "values": {"net_doping_per_cm3": [1e+18, 1e+19, 1e+20, 1e+21], "seebeck_coefficient_microvolt_per_K": {"300 K": [424, 235, 81, 21], "600 K": [110, 256, 144, 42], "900 K": [44, 102, 177, 64]}, "seebeck_coefficient_with_scattering_by_density_of_states_microvolt_per_K": {"300 K": [377, 189, 50, 1], "600 K": [263, 249, 99, 6], "900 K": [178, 188, 131, 13]}, "conductivity_over_relaxation_time_1e18_per_ohm_m_s": {"300 K": [0.12, 1.2, 11, 74], "600 K": [0.71, 1.3, 10, 73], "900 K": [3.1, 3.3, 10, 71]}, "undoped_seebeck_coefficient_microvolt_per_K": {"300 K": 161, "600 K": 69, "900 K": 37}, "undoped_seebeck_coefficient_with_scattering_by_density_of_states_microvolt_per_K": {"300 K": 481, "600 K": 254, "900 K": 176}, "undoped_conductivity_over_relaxation_time_1e18_per_ohm_m_s": {"300 K": 0.013, "600 K": 0.68, "900 K": 3.1}, "undoped_carriers_of_each_sign_per_cm3": {"300 K": 7.2e+16, "600 K": 3.9e+18, "900 K": 1.9e+19}, "fermi_level_below_the_valence_band_top_eV": {"300 K": [-0.06, 0.0, 0.12, 0.48], "600 K": [-0.11, -0.05, 0.1, 0.47], "900 K": [-0.09, -0.07, 0.07, 0.45]}, "conductivity_mass_in_electron_masses": {"300 K": [0.23, 0.23, 0.26, 0.38], "600 K": [0.25, 0.25, 0.27, 0.39], "900 K": [0.28, 0.28, 0.29, 0.4]}, "seebeck_mass_in_electron_masses": {"300 K": [0.6, 0.6, 0.61, 0.68], "600 K": [0.61, 0.61, 0.62, 0.71], "900 K": [0.62, 0.63, 0.63, 0.73]}, "highest_power_factor_over_relaxation_time_1e10_W_per_m_K2_s": {"300 K": 8.2, "600 K": 22, "900 K": 37}, "doping_at_that_power_factor_per_cm3": {"300 K": 4e+19, "600 K": 1e+20, "900 K": 2e+20}, "seebeck_coefficient_at_that_power_factor_microvolt_per_K": {"300 K": 138, "600 K": 139, "900 K": 131}, "gap_of_these_bands_eV": 0.31}, "ground_state": {"method": "r²SCAN", "program": "our DFT code", "energy_above_hull_meV_per_atom": 0, "magnetic_order_without_4f_moments": "none"}, "notes_on_the_results": {"notes": ["The bands are r²SCAN's, corrected by a fit to HSE06's own levels at 58 k-points. Near the edges the fit misses a point that is left out of it by about 1 meV, on average.", "The bands have a gap of 0.31 eV, against a gap of 0.32 eV in r²SCAN. The 4f electrons of Dy are held in the core. That leaves out their moments, which would scatter the carriers, and their levels, which may lie in the gap and trap them.", "Within 0.3 eV of their top, the valence bands have maxima at Γ (one valley, shared by 3 bands).", "These bands leave out spin–orbit coupling, which our DFT code can't give with the PAW files that we made to hold 4f in the core. It would change the coefficient wherever it splits or moves a band's edge, and may well split the holes', which several bands share. In VASP's r²SCAN, the bands have a gap of 0.26 eV with it, and a gap of 0.32 eV without.", "The undoped crystal's own electrons and holes change the coefficient by 10 μV/K or more up to 10¹⁹ per cm³ at 600 K and up to 10²⁰ at 900 K, and the second set's often at heavier doping and lower temperature too. Those values hang on the gap, and on giving electrons and holes the same relaxation time.", "The remaining notes are on the crystal's structure and ground state.", "The ground state's band edges weren't searched for again with spin–orbit coupling, so its gap with that may be too wide."]}, "run_times": {"this_property": ["Our DFT code, r²SCAN single point with band energies, 5 runs (3 atoms, 7×7×7 k-mesh): from 9 s (bands at 88 k-points) to 12 s (bands at 29 k-points) on 4 vCPUs (Intel Xeon), summing to 51 s.", "Gaussian-process model of a hybrid's correction to the bands, 3 runs: 1 to 2 s each on 4 vCPUs (Intel Xeon), summing to 4 s.", "Our DFT code, HSE06 single point with band energies, 2 runs (3 atoms, 5×5×5 k-mesh, light settings): 67 s (bands at 20 k-points) and 93 s (bands at 28 k-points) on 16 vCPUs (AMD EPYC).", "BoltzTraP2, band interpolation and Boltzmann transport (3 atoms, 4 bands, 172 irreducible k-points): 11 s on 4 vCPUs (Intel Xeon).", "BoltzTraP2, band interpolation and search for valleys (3 atoms, 4 bands, 172 irreducible k-points): 15 s on 4 vCPUs (Intel Xeon).", "Together these used 48 vCPU-minutes."]}}